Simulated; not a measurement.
{"formula": "LiTlCuBr4", "space_group": "P-1", "property": "relaxed structure and formation energy", "method": {"name": "r²SCAN+U+rVV10 (U = 3 eV on Cu)", "program": "our DFT code", "known_error": "On oxides, oxysalts and halides of mono- and divalent Cu in our tests, each left out of the fit of its elements' energies, it missed measured formation enthalpies by 0.02 eV per atom on average. Its competing phases and elements may have used any of our builds. Put on one zero, their energies agreed within 0.13 meV per atom in nine of ten, but about one magnetic run in fifty ended in another state."}, "notes": ["The values with spin–orbit coupling rest on a further run, with no atom moved and the spins started along c. All the others leave it out. In our tests on six compounds, our DFT code and VASP differed by 0.01 eV per atom on average in the coupling's effect on the formation energy.", "The hull is built from a list of measured and predicted phases of these elements, in the same method. Most of those were relaxed by a learned potential and then loosely by DFT, which in a few left the potential's cell as it was.", "The energies of the metals with a U, and of O₂, F₂ and Cl₂, each have a shift that is fitted to measured formation enthalpies.", "A label such as Br1 counts that element's sites, in the structure's order.", "The formation energy is relative to bcc Li, hcp Tl, Cu's fitted energy and solid Br₂.", "Our list of phases has no other structure of this formula, so none was compared.", "Its gap is called direct or indirect in the zone of the magnetic cell, which is twice as large as the crystal's primitive cell and folds its bands.", "In our tests on five chlorides and bromides, the gap in r²SCAN with a U was up to 1.5 eV too narrow.", "r²SCAN+U+rVV10 can choose the wrong magnetic order, or give one to a crystal that really has none.", "Where Cu is beyond divalent, the gap and the moments can be false: r²SCAN with a U gave both to LaCuO₃, whose films are paramagnetic metals (Wang et al., arXiv:2504.07369, 2025).", "With a U, an order of the d orbitals can distort a crystal far more than it really does."], "caution": "Some of these results are doubtful; see the notes after them.", "structure": {"cell": {"a": 6.667, "b": 7.983, "c": 8.354, "alpha": 111.13, "beta": 105.3, "gamma": 90.94}, "sites": [["Li", "2i", 0.2259, 0.3514, 0.3671], ["Tl", "2i", 0.2216, 0.2155, 0.8504], ["Cu", "2i", 0.325, 0.7129, 0.7515], ["Br", "2i", 0.0584, 0.7922, 0.5457], ["Br", "2i", 0.0954, 0.6326, 0.8934], ["Br", "2i", 0.3947, 0.0749, 0.2099], ["Br", "2i", 0.4892, 0.5496, 0.2918]], "relaxed_in": "r²SCAN+U+rVV10 (U = 3 eV on Cu)", "before_relaxation": {"source": "a calculated one from the Alexandria database", "space_group": "P2_1/m", "cell": {"a": 6.649, "b": 7.605, "c": 8.849, "beta": 103.58}, "sites": [["Li", "2e", 0.1986, 0.25, 0.3348], ["Tl", "2e", 0.2644, 0.25, 0.922], ["Cu", "2e", 0.7005, 0.25, 0.3228], ["Br", "2e", 0.8816, 0.25, 0.1048], ["Br", "2e", 0.9879, 0.25, 0.5403], ["Br", "4f", 0.4512, 0.0155, 0.2659]]}}, "values": {"formation_energy_eV_per_atom": -0.907, "energy_above_hull_meV_per_atom": 57, "band_gap_eV": 0.76, "gap_is_direct": false, "least_direct_gap_eV": 0.79, "density_g_per_cm3": 4.97, "volume_Å3_per_atom": 28.35, "magnetic_order": "antiferromagnetic", "kind_of_order_is_decided_in_this_method": true, "net_moment_μB_per_formula_unit": 0.0, "formation_energy_with_spin_orbit_eV_per_atom": -0.879, "band_gap_with_spin_orbit_eV": 0.72, "dimensions_of_bonding": 3, "is_polar": false, "nearest_neighbours_Å": {"Cu–Br": 2.37, "Li–Br": 2.58, "Tl–Br": 3.32}, "neighbours": {"Li": "5 Br at 2.58 to 2.80 Å [LiBr₅ square pyramid]", "Tl": "8 Br at 3.32 to 3.63 Å", "Cu": "4 Br at 2.37 to 2.41 Å [CuBr₄, with angles of 95 to 145°]", "Br1, Br2 and Br3": "1 Cu at 2.37 to 2.39 Å, 1 Li at 2.58 to 2.66 Å and 2 Tl at 3.32 to 3.50 Å", "Br4": "1 Cu at 2.41 Å, 2 Li at 2.68 and 2.80 Å and 2 Tl at 3.37 and 3.63 Å"}, "shortest_distances_of_other_pairs_Å": {"Li–Cu": 3.35, "Tl–Cu": 3.71, "Li–Li": 3.94}, "lowest_mixture_of_other_formulas": [{"formula": "CuBr2", "space_group": "C2/m", "share_of_atoms": 0.321, "formation_energy_eV_per_atom": -0.451, "structure_is_from": "the Materials Project"}, {"formula": "LiBr", "space_group": "Fm-3m", "share_of_atoms": 0.286, "formation_energy_eV_per_atom": -1.736, "structure_is_from": "the Materials Project"}, {"formula": "Tl2CuBr3", "space_group": "Pnnm", "share_of_atoms": 0.214, "formation_energy_eV_per_atom": -0.819, "structure_is_by_analogy": true}, {"formula": "Tl2Br3", "space_group": "C2/c", "share_of_atoms": 0.179, "formation_energy_eV_per_atom": -0.826, "structure_is_from": "the Materials Project"}], "energy_above_that_mixture_meV_per_atom": 57}, "notes_on_the_results": {"notes": ["DFT reaches this structure both by itself and after a learned potential has taken the relaxation's first steps. No distortion of lower symmetry was looked for, except any that an order of spins or orbitals brings, so the crystal may be unstable against one.", "The crystal's relaxation began in space group P2_1/m with 14 atoms in the primitive cell, and didn't keep that symmetry.", "Through its 5 Br, Li shares a face with 1 Tl, edges with 1 Li, 1 Tl and 2 Cu, and corners with 5 Tl and 1 Cu. Through its 8 Br, Tl shares a face with 1 Li, edges with 1 Li, 4 Tl and 3 Cu, and corners with 5 Li and 2 Cu. Through its 4 Br, Cu shares edges with 2 Li and 3 Tl, and corners with 1 Li and 2 Tl.", "Occupations of the d shells' natural orbitals, out of 1 for each spin, with U = 3 eV on Cu: Cu, majority 1.00 × 4, 0.99 and minority 1.00 × 3, 0.99, 0.57.", "The electrons with a U may settle in several states, and this is the lowest that a search found in this cell. The orbitals with a U have less symmetry than the starting structure, and the atoms were free to follow."]}, "run_times": {"relaxation_and_ground_state": ["The learned potential PET-MAD, first guess at the structure, which DFT may not use (14 atoms): 10 s on 4 vCPUs (AMD EPYC).", "Our DFT code, r²SCAN+U+rVV10 single point, 7 runs (14 atoms): from 5 s (30 k-points, light settings) to 11 s (30 k-points, spin-polarised, light settings) on 4 vCPUs (AMD EPYC), summing to 58 s.", "Our DFT code, r²SCAN+U+rVV10 single point, 55 runs: from 4 s (14 atoms, 36 k-points, spin-polarised, light settings) to 55 s (28 atoms, 30 k-points, spin-polarised, light settings) on 16 vCPUs, summing to 12 min.", "Our DFT code, r²SCAN+U+rVV10 search for the lowest filling of the orbitals, 3 runs (14 atoms, spin-polarised, light settings): from 16 s (8 k-points) to 96 s (12 k-points) on 4 vCPUs (AMD EPYC), summing to 2.2 min.", "Our DFT code, r²SCAN+U+rVV10 search for the lowest filling of the orbitals (28 atoms, 4 k-points, spin-polarised, light settings): 31 s on 16 vCPUs (Intel Xeon).", "Our DFT code, r²SCAN+U+rVV10 relaxation, 19 runs (spin-polarised): from 11 s (14 atoms, 24 k-points, 2 steps) to 3.1 min (28 atoms, 24 k-points, 25 steps) on 16 vCPUs, summing to 16 min.", "Our DFT code, r²SCAN+U+rVV10 single point with band energies, 3 runs (28 atoms, spin-polarised): from 12 s (18 k-points, bands at 14 k-points) to 1.8 min (63 k-points, bands at 67 k-points) on 16 vCPUs, summing to 3.3 min.", "Our DFT code, r²SCAN+U+rVV10+SOC single point with band energies (28 atoms, 18 k-points, bands at 14 k-points): 42 s on 16 vCPUs (AMD EPYC).", "Together these used 8.9 vCPU-hours."]}}